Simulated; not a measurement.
{"formula": "Rb2NaHoF6", "space_group": "Fm-3m", "property": "elastic stiffness", "method": {"name": "r²SCAN, from the stresses under strains of about 1% with the atoms relaxed, at 0 K", "program": "our DFT code", "known_error": "In our tests of r²SCAN on semiconductors and insulators without moments, the bulk modulus was typically 6% from the measured one (167 crystals), and the shear modulus 4%, mostly too high (57)."}, "notes": ["The constants are the independent ones, in Voigt's notation.", "The first three moduli are a polycrystal's, as Hill's means of Reuss's and Voigt's bounds, and they give the sound speeds and the Debye temperature. The hydrostatic bulk modulus is a single crystal's, in the limit of zero pressure. The minimum conductivity is Cahill's estimate of what vibrations alone would carry in the same solid fully disordered, at high temperature, and isn't the crystal's.", "An elastically stable crystal can still have unstable vibrations.", "With 4f held in the core, any softening from those electrons' order or their response to a strain is left out. In our tests on 19 such crystals of trivalent lanthanides, eight of them elements, the bulk modulus was typically 4% from the measured one.", "The remaining notes are on the crystal's structure and ground state.", "Ho is calculated as trivalent, with its 4f electrons held in the core, so their moment and levels are left out. Its PAW file is pslibrary's, regenerated with an added f projector that was set by agreement with VASP.", "The gap in r²SCAN is usually too narrow, but the 4f levels that are left out, above all Pr's and Tb's, can really lie inside a wide gap, and make the real one narrower still."], "values": {"bulk_modulus_GPa": 41.7, "shear_modulus_GPa": 23.5, "young_modulus_GPa": 59.4, "poisson_ratio": 0.26, "elastically_stable": true, "elastic_constants_GPa": {"C11": 83.5, "C12": 20.8, "C44": 19.3}, "density_g_per_cm3": 4.6, "hydrostatic_bulk_modulus_GPa": 41.7, "bulk_modulus_bounds_GPa": [41.7, 41.7], "shear_modulus_bounds_GPa": [22.9, 24.1], "universal_anisotropy_index": 0.27, "bulk_over_shear_modulus": 1.77, "young_moduli_along_x_y_z_GPa": [75.2, 75.2, 75.2], "linear_compressibilities_along_x_y_z_per_TPa": [7.99, 7.99, 7.99], "longitudinal_sound_speed_km_per_s": 3.98, "transverse_sound_speed_km_per_s": 2.26, "mean_sound_speed_km_per_s": 2.51, "debye_temperature_K": 291, "minimum_lattice_thermal_conductivity_W_per_m_K": 0.71}, "structure": {"cell": {"a": 8.804}, "sites": [["Rb", "8c", 0.25, 0.25, 0.25], ["Na", "4a", 0, 0, 0], ["Ho", "4b", 0.5, 0.5, 0.5], ["F", "24e", 0.2562, 0, 0]], "relaxed_in": "r²SCAN", "starting_structure": "a calculated one from the Materials Project"}, "ground_state": {"method": "r²SCAN", "program": "our DFT code", "energy_above_hull_meV_per_atom": 0, "magnetic_order_without_4f_moments": "none"}, "run_times": {"this_property": ["Our DFT code, r²SCAN relaxation in a fixed cell for the elastic constants, 2 runs (10 atoms, 5×5×5 k-mesh, 3 steps): 17 to 18 s each on 4 vCPUs (AMD EPYC)."]}}